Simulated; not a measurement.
{"material": "amorphous Hf₆₀La₂₇Si₁₃ oxide", "nominal_atomic_percent": {"Hf": 20.94, "La": 9.42, "O": 65.1, "Si": 4.54}, "how_its_cells_were_made": "The learned potential PET-MAD-S 1.6 cooled 6 melts of about 101 atoms (starting temperature 4400 to 4500 K) at 96 to 99 K/ps, with its pressure corrected to DFT's, to 45% of their starting temperature, and then to 300 K in a few ps. VASP, in r²SCAN+rVV10 without spin, then relaxed each glass's atoms and volume at 0 K. Springs kept the hot anions from pairing. So fast a quench leaves more disorder than a real glass has, and the composition may really crystallise or unmix.", "cell": "Number 3 of 6. One cell's values scatter about the glass's.", "atoms_in_the_cell": {"Hf": 21, "La": 8, "O": 64, "Si": 5}, "structure": {"method": "A learned potential's quench, last relaxed in r²SCAN+rVV10 by our DFT code.", "cubic_cell_side_angstrom": 11.026, "positions_angstrom": {"Hf": [[2.49, 6.39, 6.29], [4.31, 4.28, 4.72], [8.52, 8.47, 2.73], [10.68, 4.47, 6.93], [2.66, 9.26, 4.62], [5.33, 3.9, 10.29], [8.61, 4.14, 9.7], [10.87, 5.93, 0.81], [5.76, 10.1, 4.2], [1.03, 3.51, 3.78], [10.67, 9.29, 5.96], [0.82, 1.31, 6.37], [6.28, 7.11, 9.82], [8.46, 9.24, 10.82], [5.12, 7.96, 1.73], [3.44, 5.32, 1.6], [4.02, 1.75, 1.64], [0.91, 10.28, 9.48], [6.35, 2.17, 4.07], [10.01, 7.25, 8.36], [1.14, 2.52, 9.29]], "La": [[7.37, 1.31, 0.7], [2.6, 7.33, 10.14], [8.71, 0.38, 8.29], [9.5, 0.76, 3.83], [7.42, 6.2, 6.03], [7.49, 4.9, 2.33], [4.29, 10.73, 9.54], [10.55, 6.54, 4.25]], "O": [[0.14, 0.9, 8.31], [3.6, 8.36, 6.38], [6.61, 9.06, 2.79], [9.28, 4.86, 0.4], [1.09, 3.08, 7.29], [4.25, 8.91, 3.4], [0.56, 6.18, 7.49], [7.19, 0.47, 4.81], [4.71, 5.83, 10.63], [3.25, 7.34, 1.44], [5.61, 0.74, 2.69], [3.23, 4.24, 6.46], [9.98, 7.43, 1.82], [8.07, 2.21, 9.44], [1.75, 5.45, 0.46], [9.32, 4.95, 5.48], [2.78, 4.62, 3.36], [10.93, 9.11, 7.95], [3.94, 3.61, 0.71], [9.01, 5.47, 8.03], [6.92, 5.26, 9.52], [10.95, 7.08, 10.13], [3.96, 10.93, 4.96], [8.21, 7.92, 9.25], [9.39, 7.72, 6.36], [3.16, 10.91, 1.42], [1.25, 7.88, 5.35], [6.95, 3.61, 0.41], [5.12, 3.89, 8.28], [4.88, 2.26, 5.62], [5.34, 10.06, 7.65], [2.36, 2.1, 4.84], [10.42, 3.67, 8.9], [5.35, 6.02, 2.28], [2.85, 1.02, 7.11], [1.36, 9.3, 0.23], [1.59, 9.28, 2.93], [0.51, 0.24, 1.64], [4.09, 6.19, 5.1], [8.63, 10.23, 1.59], [9.89, 0.14, 6.17], [10.66, 2.39, 2.62], [5.73, 7.43, 7.87], [2.81, 3.64, 9.24], [4.91, 8.52, 10.69], [9.89, 10.3, 10.01], [7.9, 2.48, 2.88], [6.4, 4.28, 4.67], [0.17, 2.45, 0.06], [2.11, 0.82, 9.96], [9.67, 9.27, 4.12], [1.03, 5.01, 5.28], [7.21, 7.66, 0.7], [5.15, 1.59, 10.95], [4.82, 3.06, 3.05], [2.04, 2.37, 2.07], [2.52, 9.31, 8.89], [1.23, 10.53, 5.39], [6.15, 8.66, 5.6], [7.2, 10.52, 10.12], [0.1, 4.99, 2.67], [3.26, 6.0, 8.15], [8.08, 6.77, 3.76], [10.76, 2.51, 5.16]], "Si": [[1.73, 10.13, 1.57], [0.62, 1.85, 1.46], [3.56, 1.33, 5.71], [3.6, 4.38, 8.03], [5.15, 8.65, 6.92]]}}, "density": {"method": "The volume that VASP's r²SCAN+rVV10 gave after the learned potential's quench.", "known_error": "It was 4% from the measured density (root mean square) in 45 oxide glasses and dense films.", "g_per_cm3": 7.46}, "thermal_conductivity": {"method": "Calculated by the harmonic theory of Allen and Feldman, in r²SCAN+rVV10 without spin, by our plane-wave PAW DFT code. That relaxed the cell's atoms again at its volume, to 0.003 eV/Å, and found its force constants by perturbation theory, at 500 eV and Γ. They were interpolated to 4×4×4 wavevectors, with the long-ranged forces of the Born charges. A mode's diffusivity sums its couplings to the others by the heat flux, and we gave that sum's delta function a Gaussian's standard deviation of 1.1 meV, which is four spacings of the lower half of the modes. The modes have Bose–Einstein statistics, and the structure is frozen at every temperature. Anharmonicity, the long free paths of sound waves, any electrons' heat and a film's interfaces are left out.", "known_error": "It usually reads low, and it failed its check on films. For about 55 bulk oxide glasses at room temperature, it gave a median 0.8 of the measured value, and 0.65 to 1.1 for eight in ten. About a quarter of those were measured as diffusivities, which we multiplied by our own heat capacities. For 19 oxide and nitride films the median was 0.8 too, but that range was 0.5 to 1.6, and it predicted the changes between one laboratory's films no better than assuming none. In–Zn and In–Ga–Zn oxides read 0.45 to 0.75, and no oxide of Hf or Zr could be checked. Other temperatures are nearly unchecked, and the cold values can be much lower still, as Si₃N₄'s was at 100 K.", "at_300_k_w_per_m_k": 0.697, "along_x_y_and_z_at_300_k_w_per_m_k": [0.646, 0.728, 0.717], "by_temperature_w_per_m_k": {"100 K": 0.363, "150 K": 0.488, "200 K": 0.582, "250 K": 0.649, "300 K": 0.697, "400 K": 0.757, "500 K": 0.79, "600 K": 0.81}}, "dielectric_response": {"method": "Perturbation theory in r²SCAN+rVV10 by our DFT code, on a shifted 2×2×2 mesh, with the ions' part from the harmonic modes at Γ. One soft mode can dominate that part in a cell.", "known_error": "These weren't themselves checked against measurements. In 356 oxide cells both constants were a median 2% above those of a method in VASP, whose static constant erred by about 25% against measured oxides. That one was 1.6 to 1.8 times too high for five of nine films with much La or Zr, and only 0.4 to 0.6 of the four highest measured constants, those of Nb₂O₅, SrTa₂O₆, LaLuO₃ and a bismuth borate.", "electronic_dielectric_constant": 3.91, "static_dielectric_constant": 16.7, "mean_born_charges_e": {"Hf": 4.76, "La": 4.13, "O": -2.35, "Si": 3.4}}, "run_times": ["r²SCAN+rVV10 relaxation, perturbation theory with a field and Allen–Feldman sums in our DFT code (98 atoms): 810 s on 16 vCPUs (AMD EPYC)."]}